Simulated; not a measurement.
{"formula": "CoSb3", "space_group": "Im-3", "property": "relaxed structure and ground state", "method": {"name": "r²SCAN", "program": "dft", "spin_orbit_shift_from": {"band gap": "r²SCAN+SOC", "formation energy": "r²SCAN+SOC"}, "in_general": "The crystal is relaxed with density functional theory in a plane-wave PAW code, using r²SCAN, a meta-GGA functional, with spin. DFT starts from a learned potential's guess (PET-MAD or PET-OMat) where that lies near the starting structure, and from the starting structure too where the guess goes far. A few collinear magnetic orders are tried wherever a moment survives, and the relaxation keeps the starting symmetry unless such an order lowers it. All this is at 0 K, for perfectly ordered crystals, without zero-point energy, spin–orbit coupling, a Hubbard U or long-range dispersion forces.", "caveats": ["r²SCAN puts the magnetic metals Cr, Fe and Co too low in energy beside many of their compounds, so one that has been made can seem unstable, most of all where that element is among its competing phases. In our tests, the formation energies of CoSb, Co₂P, Zr₂Co, HfCo₂, FeGe, FeSi and Cr₃Si lay about 0.1 to 0.2 eV per atom above measured ones, but those of Pt's alloys with Cr or Fe (CrPt₃, FePt, FePt₃ and Fe₃Pt) lay about as far below."]}, "notes": ["r²SCAN puts the magnetic metals Cr, Fe and Co too low in energy beside many of their compounds, so one that has been made can seem unstable, most of all where that element is among its competing phases. In our tests, the formation energies of CoSb, Co₂P, Zr₂Co, HfCo₂, FeGe, FeSi and Cr₃Si lay about 0.1 to 0.2 eV per atom above measured ones, but those of Pt's alloys with Cr or Fe (CrPt₃, FePt, FePt₃ and Fe₃Pt) lay about as far below."], "values": {"volume_Å3_per_atom": 23.21, "density_g_per_cm3": 7.59, "formation_energy_eV_per_atom": -0.142, "cohesive_energy_eV_per_atom": 3.23, "band_gap_eV": 0.43, "least_direct_gap_eV": 0.43, "formation_energy_with_spin_orbit_eV_per_atom": -0.138, "band_gap_with_spin_orbit_eV": 0.4, "magnetic_order": "none"}, "structure": {"cell": {"a": 9.056}, "sites": [["Co", "8c", 0.25, 0.25, 0.25], ["Sb", "24g", 0, 0.1586, 0.334]], "relaxed_in": "r²SCAN", "starting_structure": "a measured one from the Crystallography Open Database", "before_relaxation": {"space_group": "Im-3", "cell": {"a": 9.035}, "sites": [["Co", "8c", 0.25, 0.25, 0.25], ["Sb", "24g", 0, 0.1602, 0.3351]]}}, "measured": ["Measured at an unlisted temperature: a = 9.035 Å (Acta Chemica Scandinavica A 28, 99, 1974; COD 9015513). The relaxed volume is 0.7% larger. In the measured cell, the relaxed fractional coordinates put every atom within 0.02 Å of its measured place."], "notes_on_the_results": {"notes": ["Relaxed CoSb₃: space group Im-3, 16 atoms in the primitive cell, 23.21 Å³ per atom, 7.59 g/cm³", "Neighbours: Co has 6 Sb at 2.53 Å [octahedron, angles 86 to 94°]. Sb has 2 Co at 2.53 Å (127° apart) and 2 Sb at 2.87 and 3.01 Å.", "Formation energy: −0.142 eV per atom, from ferromagnetic fcc Co (space group Fm-3m, lower in r²SCAN than its usual form) and rhombohedral Sb (space group R-3m).", "Magnetism: no moments survive from a start with parallel spins.", "Band gap (r²SCAN): 0.43 eV, direct, at Γ.", "Band gap in r²SCAN, with spin–orbit coupling: 0.40 eV, against 0.43 eV without it. With it the gap is direct, or nearly so.", "In r²SCAN the coupling raises the formation energy by 0.004 eV per atom, to −0.138."]}, "run_times": {"this_calculation": ["r²SCAN single point, 4 runs (16 atoms): from 19 s (32 k-points) to 30 s (128 k-points) on 4 vCPUs, summing to 1.7 min.", "r²SCAN relaxation (16 atoms, 4×4×4 k-mesh, 5 steps): 19 s on 16 vCPUs (Intel Xeon).", "r²SCAN single point with band energies (16 atoms, 4×4×4 k-mesh, bands at 38 k-points): 9 s on 16 vCPUs (AMD EPYC).", "r²SCAN single point with band energies (16 atoms, 4×4×4 k-mesh, bands at 16 k-points): 34 s on 4 vCPUs (AMD EPYC).", "r²SCAN+SOC single point with band energies (16 atoms, 32 k-points, bands at 8 k-points): 1.8 min on 16 vCPUs (Intel Xeon).", "Together these used 46 vCPU-minutes."]}}